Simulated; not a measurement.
{"formula": "Rb2SnO2", "space_group": "P2_12_12_1", "property": "Mössbauer parameters", "of": {"nucleus": "119Sn"}, "method": {"name": "r²SCAN", "program": "dft", "known_error": "In our tests its isomer shifts missed 27 measured ones by 0.12 mm/s on average, and its splittings were typically a quarter off, and too large for tin(II)."}, "notes": ["The parameters are for atoms at rest. Velocities are for the γ ray of 23.87 keV. The splitting has the sign of eQVzz, for the excited level's tabulated quadrupole moment Q of −132 mb (Stone, IAEA, INDC(NDS)-0833, 2021).", "The isomer shift is against CaSnO₃ or SnO₂, from the density at the nucleus by a straight line that is fitted to the measured shifts of 27 sites. How well it ranks similar crystals hasn't been tested.", "Spin–orbit coupling is left out, which can move the gradients at and beside Sn. In our tests it moved some heavy elements' by next to nothing, and Bi's in Bi₂Se₃ by over half.", "The remaining notes are on the crystal's structure and ground state.", "The gap in r²SCAN is typically 20 to 30% too narrow, by our tests."], "values": {"sites": {"Sn": {"isomer_shift_mm_per_s": 1.88, "quadrupole_splitting_mm_per_s": 2.01, "Vzz_1e21_V_per_m2": -23.7, "asymmetry": 0.4, "Vzz_axis": "at 39° to its shortest bond (to O)"}}}, "structure": {"cell": {"a": 5.776, "b": 7.503, "c": 11.277}, "sites": [["Rb", "4a", -0.0092, 0.107, 0.417], ["Rb", "4a", -0.0055, 0.6443, 0.7615], ["Sn", "4a", -0.0056, 0.6105, 0.4421], ["O", "4a", -0.0171, 0.4169, 0.564], ["O", "4a", 0.1527, 0.8028, 0.5475]], "relaxed_in": "r²SCAN", "starting_structure": "a measured one from the Crystallography Open Database"}, "ground_state": {"method": "r²SCAN", "program": "dft", "energy_above_hull_meV_per_atom": 0, "magnetic_order": "none"}, "notes_on_the_results": {"notes": ["By Löwdin's projections, Sn's valence shell holds 1.42 s and 1.88 p electrons, of which the p orbital along the axis of Vzz holds 0.87 electrons, and the two across it 0.51 each on average. These counts move charge from anions to cations, so they compare only between sites with like neighbours, and to about 0.03 electron. In our tests such counts followed large changes of a gradient, but not always those of about 10%. In a few test crystals an s electron was worth about +3.6 mm/s of shift, and a p electron −0.4."]}, "run_times": {"this_property": ["r²SCAN single point with electric field gradients (20 atoms, 80 k-points): 45 s on 4 vCPUs (AMD EPYC).", "r²SCAN single point (20 atoms, 80 k-points): 58 s on 4 vCPUs (AMD EPYC).", "Together these used 6.9 vCPU-minutes."]}}